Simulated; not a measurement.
{"formula": "CaLaNiAu", "space_group": "Amm2", "property": "Bader charges", "method": {"name": "r²SCAN, with Bader's analysis of the density", "program": "our DFT code", "known_error": "In our tests on over 100 crystals, our DFT code's and VASP's mean charges of an element differed by 0.01 e in the median, and by about 0.3 e at most, in perchlorates, where our DFT code's match a calculation with all the electrons."}, "notes": ["A Bader charge is not an oxidation state: in a salt it's usually smaller, and in an alloy it also counts how the atoms share the space.", "Our own script averages the atoms' charges, and gives any maximum of the density on a bond between two like atoms of a non-metal or metalloid to those atoms.", "Electrons between the atoms, as in an electride, count as an atom's unless the density has a maximum there.", "The values leave out spin–orbit coupling."], "structure": {"cell": {"a": 4.223, "b": 4.053, "c": 11.357}, "sites": [["Ca", "2a", 0, 0, 0], ["La", "2b", 0.5, 0, 0.2803], ["Ni", "2a", 0, 0, 0.721], ["Au", "2b", 0.5, 0, 0.5692]], "relaxed_in": "r²SCAN", "starting_structure": "a calculated one from the Alexandria database"}, "values": {"mean_charges_e": {"Ca": 1.35, "La": 1.28, "Ni": -1.09, "Au": -1.54}, "mean_basin_volumes_Å3": {"Ca": 14.6, "La": 25.1, "Ni": 24.7, "Au": 32.8}}, "ground_state": {"method": "r²SCAN", "program": "our DFT code", "energy_above_hull_meV_per_atom": 58, "magnetic_order": "none"}, "run_times": {"this_property": ["Our DFT code, r²SCAN single point with Bader charges (4 atoms, 2,112 k-points): 46 s on 4 vCPUs (AMD EPYC)."]}}